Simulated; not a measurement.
{"formula": "K3SrCm2O6", "space_group": "C2/m", "property": "magnetic ground state among collinear orders", "method": {"name": "r²SCAN", "program": "dft", "known_error": "On compounds of Ce, Yb and the actinides in our tests, it told rightly whether a magnet has a net moment or is an antiferromagnet in 29 of 41, and gave moments to 30 of 43 that have no magnetic order."}, "notes": ["The moments are spins alone, and a site's is that within a sphere whose radius is about 0.4 of its atom's shortest bond.", "A label such as O2 counts that element's sites, in the structure's order.", "The values with spin–orbit coupling rest on a further run, with no atom moved and the spins started along c. All the others leave it out.", "Nearly all the compounds of Cm from which the hull is built are copies of like elements' compounds, so a missing competing phase is likelier than usual.", "A partly filled 5f shell has several states in r²SCAN, and a calculation can end in one that is up to 0.1 eV per atom above the lowest, with another gap and another ranking of the magnetic orders.", "The moments on curium are the spins alone, without the orbital moment, which opposes the spin and is usually as large or larger. The real moments on curium, and their order, may be quite different, or they may vanish.", "r²SCAN can choose the wrong magnetic order in a metal."], "caution": "Some of these results are doubtful; see the notes after them.", "structure": {"cell": {"a": 6.176, "b": 10.831, "c": 6.528, "beta": 107.82}, "sites": [["K", "2a", 0, 0, 0], ["K", "4g", 0, 0.3367, 0], ["Sr", "2d", 0, 0.5, 0.5], ["Cm", "4h", 0, 0.1654, 0.5], ["O", "4i", 0.2097, 0, 0.6949], ["O", "8j", 0.2506, 0.3221, 0.6927]], "relaxed_in": "r²SCAN", "starting_structure": "a guess, made by putting other elements into another crystal's structure, with its cell estimated from like compounds, by learned potentials and a fit to DFT's volumes"}, "values": {"magnetic_order": "antiferromagnetic", "kind_of_order_is_decided_in_this_method": false, "net_moment_μB_per_formula_unit": 0.0, "site_moments_μB": {"Cm": [6.03, -6.03], "O2": [0.08, -0.08]}, "with_spin_orbit": {"sizes_of_spin_moments_μB": {"Cm": 5.82}}, "without_it_on_the_same_k_points": {"sizes_of_spin_moments_μB": {"Cm": 6.03}}, "list_of_orders": [{"order": "the ground state's order (spins opposed in 1/3 of the Cm–Cm pairs at 3.59 Å, none at 6.19 Å, all at 6.23 Å and all at 6.54 Å)", "energy_meV_per_magnetic_atom": -0.6}, {"order": "spins opposed in 1/3 of the Cm–Cm pairs at 3.59 Å, none at 6.19 Å, all at 6.23 Å and none at 6.54 Å", "energy_meV_per_magnetic_atom": -0.2}, {"order": "parallel spins", "energy_meV_per_magnetic_atom": 0}, {"order": "spins opposed in none of the Cm–Cm pairs at 3.59 Å, none at 6.19 Å, none at 6.23 Å and all at 6.54 Å", "energy_meV_per_magnetic_atom": 1.8}, {"order": "spins opposed in all of the Cm–Cm pairs at 3.59 Å, none at 6.19 Å, none at 6.23 Å and none at 6.54 Å", "energy_meV_per_magnetic_atom": 59}]}, "ground_state": {"method": "r²SCAN", "program": "dft", "energy_above_hull_meV_per_atom": 0}, "notes_on_the_results": {"notes": ["By their coarse meshes of k-points, the list's energies can be several meV off.", "The magnetic order is undecided, since the lowest states are too close to rank with confidence. One of them has a net moment of 13.0 μB per formula unit, and the values are for another. Spins are opposed in 1/3 of the Cm–Cm pairs at 3.59 Å.", "This is the lowest state found from 13 collinear starts. The list's distances and energies, per Cm, are from rougher runs with fewer k-points, on the structure relaxed from parallel spins. With the two compared states relaxed and with the full k-points, this state lies 1.7 meV per Cm below parallel spins. The list leaves out further states, from +10.2 up.", "The ground state's Fermi level lies about 0.3 eV below a gap of about 2.8 eV, with 2 holes between them for every 24 atoms. r²SCAN puts the filled 5f levels of curium too high and the empty ones too low, which can close a gap. Such salts are usually insulators, so the real crystal may well have a gap.", "Spin–orbit coupling takes the ground state's density of states at the Fermi level from 0.24 to 0.44 per eV per atom."]}}